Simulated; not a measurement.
{"formula": "CoMn2O6", "space_group": "P-31m", "property": "relaxed structure and formation energy", "method": {"name": "r²SCAN+U+rVV10 (U = 2.3 eV on Co and 1.7 eV on Mn)", "program": "dft", "known_error": "On oxides and halides with a U in our tests, it missed measured formation enthalpies by 0.03 eV per atom and volumes by 2% on average. Its competing phases and elements may have used any of our builds. Put on one zero, their energies agreed within 0.13 meV per atom in nine of ten, but about one magnetic run in fifty ended in another state."}, "notes": ["A learned potential took the relaxation's first steps, and DFT finished it. No distortion of lower symmetry was looked for, except any that an order of spins or orbitals brings, so the crystal may be unstable against one.", "The hull is built from a list of measured and predicted phases of these elements, in the same method. Most of those were relaxed by a learned potential and then loosely by DFT, which in a few left the potential's cell as it was.", "The energies of the metals with a U, and of O₂, F₂ and Cl₂, each have a shift that is fitted to measured formation enthalpies.", "The formation energy is relative to Co's fitted energy, Mn's fitted energy and O₂'s fitted energy.", "In our tests on oxides, the gap in r²SCAN with a U missed measured ones by 0.5 eV on average, and was about as often too wide as too narrow.", "r²SCAN+U+rVV10 can choose the wrong magnetic order, or give one to a crystal that really has none."], "caution": "Some of these results are doubtful; see the notes after them.", "structure": {"cell": {"a": 4.924, "c": 4.412}, "sites": [["Co", "1a", 0, 0, 0], ["Mn", "2c", "1/3", "2/3", 0], ["O", "6k", 0.3308, 0, 0.2141]], "relaxed_in": "r²SCAN+U+rVV10 (U = 2.3 eV on Co and 1.7 eV on Mn)", "before_relaxation": {"source": "a calculated one from the Alexandria database", "space_group": "P-31m", "cell": {"a": 5.024, "c": 4.591}, "sites": [["Co", "1a", 0, 0, 0], ["Mn", "2c", "1/3", "2/3", 0], ["O", "6k", 0.3284, 0, 0.2071]]}}, "values": {"formation_energy_eV_per_atom": -1.444, "energy_above_hull_meV_per_atom": 124, "band_gap_eV": 1.6, "gap_is_direct": false, "least_direct_gap_eV": 1.77, "density_g_per_cm3": 4.75, "volume_Å3_per_atom": 10.29, "magnetic_order": "ferromagnetic", "kind_of_order_is_decided_in_this_method": true, "net_moment_μB_per_formula_unit": 7.0, "dimensions_of_bonding": 2, "is_polar": false, "nearest_neighbours_Å": {"Co–O": 1.88, "Mn–O": 1.9}, "neighbours": {"Co": "6 O at 1.88 Å [CoO₆ octahedron, angles 83 to 97°]", "Mn": "6 O at 1.90 Å [MnO₆ octahedron, angles 82 to 97°]", "O": "1 Co at 1.88 Å and 2 Mn at 1.90 Å"}, "shortest_distances_of_other_pairs_Å": {"Co–Mn": 2.84, "Mn–Mn": 2.84}, "lowest_mixture_of_other_formulas": [{"formula": "MnO2", "space_group": "P4_2/mnm", "share_of_atoms": 0.667, "formation_energy_eV_per_atom": -1.849, "structure_is_from": "the Materials Project"}, {"formula": "Co3O4", "space_group": "Fd-3m", "share_of_atoms": 0.259, "formation_energy_eV_per_atom": -1.294, "structure_is_from": "the Materials Project"}, {"formula": "O2", "share_of_atoms": 0.074}], "energy_above_that_mixture_meV_per_atom": 124}, "notes_on_the_results": {"notes": ["Through its 6 O, Co shares edges with 6 Mn. Through its 6 O, Mn shares edges with 3 Co and 3 Mn.", "The strongest bonds, judged by their lengths, form layers, and the shortest contact between those is O–O at 3.00 Å.", "Another structure of this formula, one from the Materials Project in space group C2/m, lies 3 meV per atom below the crystal, which counts as a tie, and has nearly the same volume.", "Occupations of the d shells' natural orbitals, out of 1 for each spin, with U = 2.3 eV on Co and 1.7 eV on Mn: Co, majority 1.00, 0.99 × 2, 0.59 × 2 and minority 0.99 × 2, 0.39 × 2, 0.13; Mn, majority 0.99 × 3, 0.51 × 2 and minority 0.33 × 2, 0.11 × 2, 0.10.", "The electrons with a U may settle in several states, and this is the lowest that a search found in this cell.", "The band gap is indirect, from a point near k = (0.38, 0, 0) to a point near k = (0.63, −0.28, 0.32). Both edges of the gap belong to the majority spin. The least direct gap within one spin lies at a point near k = (0.56, −0.28, 0.26). Here k is in the reciprocal axes of the conventional cell."]}, "run_times": {"relaxation_and_ground_state": ["The learned potential PET-OMat, first guess at the structure, which DFT may not use (9 atoms): 7 s on 4 vCPUs (Intel Xeon).", "r²SCAN+U+rVV10 single point, 29 runs: from 6 s (9 atoms, 5×5×5 k-mesh, light settings) to 40 s (9 atoms, 96 k-points, spin-polarised) on 4 vCPUs, summing to 8.1 min.", "r²SCAN+U+rVV10 single point, 7 runs (spin-polarised, light settings): from 7 s (18 atoms, 96 k-points) to 15 s (36 atoms, 48 k-points) on 16 vCPUs (AMD EPYC), summing to 67 s.", "r²SCAN+U+rVV10 search for the lowest filling of the orbitals, 3 runs (9 atoms, spin-polarised, light settings): from 11 s (36 k-points) to 56 s (3×3×3 k-mesh) on 4 vCPUs, summing to 1.8 min.", "r²SCAN+U+rVV10 relaxation (9 atoms, 96 k-points, spin-polarised, 8 steps): 24 s on 4 vCPUs (Intel Xeon).", "r²SCAN+U+rVV10 relaxation, 10 runs (spin-polarised): from 6 s (9 atoms, 5×5×5 k-mesh, 2 steps) to 67 s (36 atoms, 160 k-points, 2 steps) on 16 vCPUs, summing to 3.7 min.", "r²SCAN+U+rVV10 single point with band energies, 4 runs (9 atoms, 640 k-points, spin-polarised): from 8 s (bands at 19 k-points) to 14 s (bands at 38 k-points) on 16 vCPUs, summing to 44 s.", "Together these used 2.2 vCPU-hours."]}}